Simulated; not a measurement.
{"formula": "HgGa2Br6", "space_group": "C2/c", "property": "Bader charges", "method": {"name": "r²SCAN+rVV10, with Bader's analysis of the density", "program": "our DFT code", "known_error": "In our tests on over 100 crystals, our DFT code's and VASP's mean charges of an element differed by 0.01 e in the median, and by about 0.3 e at most, in perchlorates, where our DFT code's match a calculation with all the electrons."}, "notes": ["A Bader charge is not an oxidation state: in a salt it's usually smaller, and in an alloy it also counts how the atoms share the space.", "Our own script averages the atoms' charges, and gives any maximum of the density on a bond between two like atoms of a non-metal or metalloid to those atoms.", "The values leave out spin–orbit coupling."], "caution": "The crystal's structure or ground state is in some doubt; see the notes after the results.", "structure": {"cell": {"a": 16.824, "b": 11.559, "c": 6.394, "beta": 107.77}, "sites": [["Hg", "4e", 0, 0.0075, 0.25], ["Ga", "8f", 0.1659, 0.3966, 0.7532], ["Br", "8f", 0.0917, 0.2465, 0.5581], ["Br", "8f", 0.1116, 0.4201, 0.0677], ["Br", "8f", 0.1929, 0.1009, 0.1368]], "relaxed_in": "r²SCAN+rVV10", "starting_structure": "a calculated one from the Alexandria database"}, "values": {"mean_charges_e": {"Hg": 0.05, "Ga": 1.37, "Br": -0.47}, "mean_basin_volumes_Å3": {"Hg": 35.4, "Ga": 13.1, "Br": 38.3}}, "ground_state": {"method": "r²SCAN+rVV10", "program": "our DFT code", "energy_above_hull_meV_per_atom": 51, "magnetic_order": "none"}, "notes_on_the_results": {"notes": ["The remaining notes are on the crystal's structure and ground state.", "At its size, the gap in r²SCAN+rVV10 is typically 20 to 40% too narrow, by our tests, and can be under half the real one."]}, "run_times": {"this_property": ["Our DFT code, r²SCAN+rVV10 single point with Bader charges (18 atoms, 72 k-points): 26 s on 16 vCPUs (Intel Xeon)."]}}